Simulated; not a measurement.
{"series": "A molecule breaks one of its bonds on a bare surface (the surface: bare monoclinic HfO₂(001))", "what_changes": "the etchant", "about": "These values are gathered from the members' own records, and the series may have further members that aren't given here. A pair of members is compared in the methods that have both. The methods disagree on it if two put it in opposite orders, each by more than any stated margin, and it's otherwise too close to tell if one is within that margin. Signs are counted likewise. A percentage is null where the mean size is within the margin. Agreement between methods doesn't show that they're right.", "quantities": [{"quantity": "the barrier from the lowest earlier minimum on the surface to the saddle, in eV", "methods_and_checks": ["Plane-wave PAW DFT on slabs in the DFT code, with no zero-point terms. A learned potential proposed the structures, r²SCAN+rVV10 converged them, and any other method is a single point on those. This sort of step hasn't been checked against measurements. Where 17 saddles from the same search were set against experiments, mostly for small molecules on silicon and metals, r²SCAN+rVV10's energy from the gas was off by 0.38 eV on average (70% of their mean size), and too low in 16. RPBE has no dispersion term, so can put a state that dispersion binds, as it does a large adsorbed molecule, far too high. The methods' agreement is therefore also counted without it."], "members": [{"member": "Br₂", "note": "Its own record lists a doubt. Its path starts after some of the surface's atoms have changed their bonds, whose barrier wasn't calculated.", "r²SCAN+rVV10": 0.53, "HSE06-D3(BJ)": 0.37, "rev-vdW-DF2": 0.59, "RPBE": 0.38, "ωB97M-V": 0.1}, {"member": "CCl₄", "note": "Its path leads to CCl₃ (near the surface, with no covalent bond to it) + Cl (on 2 Hf), in a form 3.94 eV above the lowest product found in r²SCAN+rVV10. The barrier to that one wasn't calculated.", "r²SCAN+rVV10": 0.53, "HSE06-D3(BJ)": 0.78, "rev-vdW-DF2": 0.51, "RPBE": 0.7}, {"member": "CF₃I", "note": "Its path leads to CF₃ (on 1 Hf and 1 O) + I (on 2 Hf), in a form 0.53 eV above the lowest product found in r²SCAN+rVV10. The barrier to that one wasn't calculated. By intermediate 1, before the gas splits, the slab's own bonds have changed (Hf87–O92 formed, and Hf85–O92 parted). That is one of the two moves that lead to a lower form of the slab, though in r²SCAN+rVV10 it costs 0.1 to 0.2 eV by itself. At the saddle O92–C97 is 2.03 Å and the angle O92–C97–I101 is 163°, so O92 attacks from behind the bond. ", "r²SCAN+rVV10": 1.4, "HSE06-D3(BJ)": 1.62, "rev-vdW-DF2": 1.6, "RPBE": 2.12, "ωB97M-V": 1.68}, {"member": "CF₄", "r²SCAN+rVV10": 1.48, "HSE06-D3(BJ)": 1.85, "rev-vdW-DF2": 1.42, "RPBE": 1.76, "ωB97M-V": 1.73}, {"member": "CHF₃", "note": "At its highest saddle the molecule is also losing an H, so that isn't the saddle of the named bond's plain splitting.", "r²SCAN+rVV10": 0.69, "HSE06-D3(BJ)": 0.81, "rev-vdW-DF2": 0.66, "RPBE": 0.79, "ωB97M-V": 0.78}, {"member": "CH₂F₂", "note": "Its own record lists a doubt. By intermediate 2, before the gas splits, the slab's own bonds have changed (Hf87–O92 formed, and Hf85–O92 parted). That is one of the two moves that lead to a lower form of the slab, though in r²SCAN+rVV10 it costs 0.1 to 0.2 eV by itself. The highest saddle comes before the splitting's own, which lies at -0.44 eV in r²SCAN+rVV10. The barrier counts from after the slab's change. At saddle 2 O92–C97 is 2.02 Å and the angle O92–C97–F100 is 168°, so O92 attacks from behind the bond. ", "r²SCAN+rVV10": 0.68, "HSE06-D3(BJ)": 0.89, "rev-vdW-DF2": 0.73, "RPBE": 1.15, "ωB97M-V": 0.83}, {"member": "CH₃Cl", "note": "By intermediate 1, before the gas splits, the slab's own bonds have changed (Hf87–O92 formed, and Hf85–O92 parted). That is one of the two moves that lead to a lower form of the slab, though in r²SCAN+rVV10 it costs 0.1 to 0.2 eV by itself. The barrier counts from after the slab's change. At saddle 2 O92–C97 is 2.09 Å and the angle O92–C97–Cl101 is 174°, so O92 attacks from behind the bond. ", "r²SCAN+rVV10": 0.68, "HSE06-D3(BJ)": 0.84, "rev-vdW-DF2": 0.73, "RPBE": 1.06, "ωB97M-V": 0.87}, {"member": "CH₃F", "note": "Its own record lists a doubt. By intermediate 1, before the gas splits, the slab's own bonds have changed (Hf87–O92 formed, and Hf85–O92 parted). That is one of the two moves that lead to a lower form of the slab, though in r²SCAN+rVV10 it costs 0.1 to 0.2 eV by itself. The highest saddle comes before the splitting's own, which lies at -0.61 eV in r²SCAN+rVV10. The barrier counts from after the slab's change. At saddle 2 O92–C97 is 2.14 Å and the angle O92–C97–F101 is 171°, so O92 attacks from behind the bond. ", "r²SCAN+rVV10": 0.56, "HSE06-D3(BJ)": 0.73, "rev-vdW-DF2": 0.6, "RPBE": 0.9, "ωB97M-V": 0.73}, {"member": "COF₂", "note": "A path with no barrier was found. Its path starts after some of the surface's atoms have changed their bonds, whose barrier wasn't calculated."}, {"member": "ClF₃", "note": "A path with no barrier was found."}, {"member": "Cl₂", "note": "Its own record lists a doubt.", "r²SCAN+rVV10": 0.19, "HSE06-D3(BJ)": 0.3, "rev-vdW-DF2": 0.25, "RPBE": 0.46, "ωB97M-V": 0.46}, {"member": "F₂", "note": "A path with no barrier was found."}, {"member": "NF₃", "note": "Its path leads to F (on 2 Hf) + NF₂ (on 1 Hf), in a form 2.32 eV above the lowest product found in r²SCAN+rVV10. The barrier to that one wasn't calculated.", "r²SCAN+rVV10": 0.11, "HSE06-D3(BJ)": 0.43, "rev-vdW-DF2": 0.04, "RPBE": 0.16}, {"member": "PF₃", "r²SCAN+rVV10": 0.04, "HSE06-D3(BJ)": 0.05, "rev-vdW-DF2": 0.07, "RPBE": 0.15, "ωB97M-V": 0.07}, {"member": "SF₄", "note": "A path with no barrier was found."}, {"member": "SF₆", "note": "Its own record lists a doubt.", "r²SCAN+rVV10": 1.09, "HSE06-D3(BJ)": 1.51, "rev-vdW-DF2": 0.85, "RPBE": 0.87}, {"member": "SOCl₂", "note": "A path with no barrier was found."}], "agreement": {"margin": 0.03, "all methods but RPBE": {"on_each_member's_sign": {"agree": 12, "disagree": 0}, "on_each_pair's_order": {"agree": 53, "disagree": 7, "too_close_to_tell": 6}}, "all methods": {"on_each_member's_sign": {"agree": 12, "disagree": 0}, "on_each_pair's_order": {"agree": 49, "disagree": 10, "too_close_to_tell": 7}}, "HSE06-D3(BJ) against r²SCAN+rVV10": {"on_each_member's_sign": {"agree": 12, "disagree": 0}, "on_each_pair's_order": {"agree": 57, "disagree": 2, "too_close_to_tell": 7}, "mean_difference": 0.183, "mean_absolute_difference_as_percent_of_the_mean_size": 31.6, "mean_absolute_difference_in_changes_between_members_as_percent_of_their_mean_size": 34.1}, "rev-vdW-DF2 against r²SCAN+rVV10": {"on_each_member's_sign": {"agree": 12, "disagree": 0}, "on_each_pair's_order": {"agree": 58, "disagree": 1, "too_close_to_tell": 7}, "mean_difference": 0.00583, "mean_absolute_difference_as_percent_of_the_mean_size": 11.4, "mean_absolute_difference_in_changes_between_members_as_percent_of_their_mean_size": 21.3}, "ωB97M-V against r²SCAN+rVV10": {"on_each_member's_sign": {"agree": 9, "disagree": 0}, "on_each_pair's_order": {"agree": 30, "disagree": 1, "too_close_to_tell": 5}, "mean_difference": 0.111, "mean_absolute_difference_as_percent_of_the_mean_size": 29.8, "mean_absolute_difference_in_changes_between_members_as_percent_of_their_mean_size": 39.9}, "RPBE against r²SCAN+rVV10": {"on_each_member's_sign": {"agree": 12, "disagree": 0}, "on_each_pair's_order": {"agree": 53, "disagree": 5, "too_close_to_tell": 8}, "mean_difference": 0.21, "mean_absolute_difference_as_percent_of_the_mean_size": 40.9, "mean_absolute_difference_in_changes_between_members_as_percent_of_their_mean_size": 57.1}}}, {"quantity": "the largest rise on the whole way from the reactants to the products, any desorption included, in eV", "methods_and_checks": ["Plane-wave PAW DFT on slabs in the DFT code, with no zero-point terms. A learned potential proposed the structures, r²SCAN+rVV10 converged them, and any other method is a single point on those. This sort of step hasn't been checked against measurements. Where 17 saddles from the same search were set against experiments, mostly for small molecules on silicon and metals, r²SCAN+rVV10's energy from the gas was off by 0.38 eV on average (70% of their mean size), and too low in 16. RPBE has no dispersion term, so can put a state that dispersion binds, as it does a large adsorbed molecule, far too high. The methods' agreement is therefore also counted without it."], "members": [{"member": "Br₂", "note": "Its own record lists a doubt. Its path starts after some of the surface's atoms have changed their bonds, whose barrier wasn't calculated.", "r²SCAN+rVV10": 0.53, "HSE06-D3(BJ)": 0.37, "rev-vdW-DF2": 0.59, "RPBE": 0.38, "ωB97M-V": 0.1}, {"member": "CCl₄", "note": "Its path leads to CCl₃ (near the surface, with no covalent bond to it) + Cl (on 2 Hf), in a form 3.94 eV above the lowest product found in r²SCAN+rVV10. The barrier to that one wasn't calculated.", "r²SCAN+rVV10": 0.53, "HSE06-D3(BJ)": 0.78, "rev-vdW-DF2": 0.52, "RPBE": 1.11}, {"member": "CF₃I", "note": "Its path leads to CF₃ (on 1 Hf and 1 O) + I (on 2 Hf), in a form 0.53 eV above the lowest product found in r²SCAN+rVV10. The barrier to that one wasn't calculated. By intermediate 1, before the gas splits, the slab's own bonds have changed (Hf87–O92 formed, and Hf85–O92 parted). That is one of the two moves that lead to a lower form of the slab, though in r²SCAN+rVV10 it costs 0.1 to 0.2 eV by itself. At the saddle O92–C97 is 2.03 Å and the angle O92–C97–I101 is 163°, so O92 attacks from behind the bond. ", "r²SCAN+rVV10": 1.4, "HSE06-D3(BJ)": 1.62, "rev-vdW-DF2": 1.6, "RPBE": 2.3, "ωB97M-V": 1.68}, {"member": "CF₄", "r²SCAN+rVV10": 1.48, "HSE06-D3(BJ)": 1.85, "rev-vdW-DF2": 1.42, "RPBE": 2.06, "ωB97M-V": 1.73}, {"member": "CHF₃", "note": "At its highest saddle the molecule is also losing an H, so that isn't the saddle of the named bond's plain splitting.", "r²SCAN+rVV10": 0.69, "HSE06-D3(BJ)": 0.81, "rev-vdW-DF2": 0.66, "RPBE": 0.93, "ωB97M-V": 0.78}, {"member": "CH₂F₂", "note": "Its own record lists a doubt. By intermediate 2, before the gas splits, the slab's own bonds have changed (Hf87–O92 formed, and Hf85–O92 parted). That is one of the two moves that lead to a lower form of the slab, though in r²SCAN+rVV10 it costs 0.1 to 0.2 eV by itself. The highest saddle comes before the splitting's own, which lies at -0.44 eV in r²SCAN+rVV10. At saddle 2 O92–C97 is 2.02 Å and the angle O92–C97–F100 is 168°, so O92 attacks from behind the bond. ", "r²SCAN+rVV10": 0.68, "HSE06-D3(BJ)": 0.89, "rev-vdW-DF2": 0.73, "RPBE": 1.15, "ωB97M-V": 0.83}, {"member": "CH₃Cl", "note": "By intermediate 1, before the gas splits, the slab's own bonds have changed (Hf87–O92 formed, and Hf85–O92 parted). That is one of the two moves that lead to a lower form of the slab, though in r²SCAN+rVV10 it costs 0.1 to 0.2 eV by itself. At saddle 2 O92–C97 is 2.09 Å and the angle O92–C97–Cl101 is 174°, so O92 attacks from behind the bond. ", "r²SCAN+rVV10": 0.68, "HSE06-D3(BJ)": 0.84, "rev-vdW-DF2": 0.73, "RPBE": 1.06, "ωB97M-V": 0.87}, {"member": "CH₃F", "note": "Its own record lists a doubt. By intermediate 1, before the gas splits, the slab's own bonds have changed (Hf87–O92 formed, and Hf85–O92 parted). That is one of the two moves that lead to a lower form of the slab, though in r²SCAN+rVV10 it costs 0.1 to 0.2 eV by itself. The highest saddle comes before the splitting's own, which lies at -0.61 eV in r²SCAN+rVV10. At saddle 2 O92–C97 is 2.14 Å and the angle O92–C97–F101 is 171°, so O92 attacks from behind the bond. ", "r²SCAN+rVV10": 0.56, "HSE06-D3(BJ)": 0.73, "rev-vdW-DF2": 0.6, "RPBE": 0.9, "ωB97M-V": 0.73}, {"member": "COF₂", "note": "A path with no barrier was found. The rise from the adsorbed complex is unknown. Its path starts after some of the surface's atoms have changed their bonds, whose barrier wasn't calculated."}, {"member": "ClF₃", "note": "No saddle was found. Its own record lists a doubt.", "r²SCAN+rVV10": 0.0}, {"member": "Cl₂", "note": "Its own record lists a doubt.", "r²SCAN+rVV10": 0.19, "HSE06-D3(BJ)": 0.3, "rev-vdW-DF2": 0.25, "RPBE": 0.46, "ωB97M-V": 0.46}, {"member": "F₂", "note": "No saddle was found. Its own record lists a doubt.", "r²SCAN+rVV10": 0.0}, {"member": "NF₃", "note": "Its path leads to F (on 2 Hf) + NF₂ (on 1 Hf), in a form 2.32 eV above the lowest product found in r²SCAN+rVV10. The barrier to that one wasn't calculated.", "r²SCAN+rVV10": 0.11, "HSE06-D3(BJ)": 0.43, "rev-vdW-DF2": 0.04, "RPBE": 0.4}, {"member": "PF₃", "r²SCAN+rVV10": 0.04, "HSE06-D3(BJ)": 0.05, "rev-vdW-DF2": 0.07, "RPBE": 0.3, "ωB97M-V": 0.07}, {"member": "SF₄", "note": "No saddle was found. Its own record lists a doubt.", "r²SCAN+rVV10": 0.0}, {"member": "SF₆", "note": "Its own record lists a doubt.", "r²SCAN+rVV10": 1.09, "HSE06-D3(BJ)": 1.51, "rev-vdW-DF2": 0.85, "RPBE": 1.27}, {"member": "SOCl₂", "note": "A path with no barrier was found. The rise from the adsorbed complex is unknown."}], "agreement": {"margin": 0.03, "all methods but RPBE": {"on_each_member's_sign": {"agree": 12, "disagree": 0}, "on_each_pair's_order": {"agree": 53, "disagree": 7, "too_close_to_tell": 6}}, "all methods": {"on_each_member's_sign": {"agree": 12, "disagree": 0}, "on_each_pair's_order": {"agree": 51, "disagree": 9, "too_close_to_tell": 6}}, "HSE06-D3(BJ) against r²SCAN+rVV10": {"on_each_member's_sign": {"agree": 12, "disagree": 0}, "on_each_pair's_order": {"agree": 57, "disagree": 2, "too_close_to_tell": 7}, "mean_difference": 0.183, "mean_absolute_difference_as_percent_of_the_mean_size": 31.6, "mean_absolute_difference_in_changes_between_members_as_percent_of_their_mean_size": 34.1}, "rev-vdW-DF2 against r²SCAN+rVV10": {"on_each_member's_sign": {"agree": 12, "disagree": 0}, "on_each_pair's_order": {"agree": 58, "disagree": 1, "too_close_to_tell": 7}, "mean_difference": 0.00667, "mean_absolute_difference_as_percent_of_the_mean_size": 11.3, "mean_absolute_difference_in_changes_between_members_as_percent_of_their_mean_size": 21.2}, "ωB97M-V against r²SCAN+rVV10": {"on_each_member's_sign": {"agree": 9, "disagree": 0}, "on_each_pair's_order": {"agree": 30, "disagree": 1, "too_close_to_tell": 5}, "mean_difference": 0.111, "mean_absolute_difference_as_percent_of_the_mean_size": 29.8, "mean_absolute_difference_in_changes_between_members_as_percent_of_their_mean_size": 39.9}, "RPBE against r²SCAN+rVV10": {"on_each_member's_sign": {"agree": 12, "disagree": 0}, "on_each_pair's_order": {"agree": 54, "disagree": 4, "too_close_to_tell": 8}, "mean_difference": 0.362, "mean_absolute_difference_as_percent_of_the_mean_size": 58.1, "mean_absolute_difference_in_changes_between_members_as_percent_of_their_mean_size": 54.0}}}, {"quantity": "the saddle's energy from the gas, in eV", "methods_and_checks": ["Plane-wave PAW DFT on slabs in the DFT code, with no zero-point terms. A learned potential proposed the structures, r²SCAN+rVV10 converged them, and any other method is a single point on those. This sort of step hasn't been checked against measurements. Where 17 saddles from the same search were set against experiments, mostly for small molecules on silicon and metals, r²SCAN+rVV10's energy from the gas was off by 0.38 eV on average (70% of their mean size), and too low in 16. RPBE has no dispersion term, so can put a state that dispersion binds, as it does a large adsorbed molecule, far too high. The methods' agreement is therefore also counted without it."], "members": [{"member": "Br₂", "note": "Its own record lists a doubt. Its path starts after some of the surface's atoms have changed their bonds, whose barrier wasn't calculated.", "r²SCAN+rVV10": -1.12, "HSE06-D3(BJ)": -1.24, "rev-vdW-DF2": -0.75, "RPBE": 0.04, "ωB97M-V": -1.07}, {"member": "CCl₄", "note": "Its path leads to CCl₃ (near the surface, with no covalent bond to it) + Cl (on 2 Hf), in a form 3.94 eV above the lowest product found in r²SCAN+rVV10. The barrier to that one wasn't calculated.", "r²SCAN+rVV10": -0.16, "HSE06-D3(BJ)": 0.1, "rev-vdW-DF2": 0.01, "RPBE": 1.08}, {"member": "CF₃I", "note": "Its path leads to CF₃ (on 1 Hf and 1 O) + I (on 2 Hf), in a form 0.53 eV above the lowest product found in r²SCAN+rVV10. The barrier to that one wasn't calculated. By intermediate 1, before the gas splits, the slab's own bonds have changed (Hf87–O92 formed, and Hf85–O92 parted). That is one of the two moves that lead to a lower form of the slab, though in r²SCAN+rVV10 it costs 0.1 to 0.2 eV by itself. At the saddle O92–C97 is 2.03 Å and the angle O92–C97–I101 is 163°, so O92 attacks from behind the bond. ", "r²SCAN+rVV10": 0.61, "HSE06-D3(BJ)": 0.82, "rev-vdW-DF2": 1.02, "RPBE": 2.3, "ωB97M-V": 0.93}, {"member": "CF₄", "r²SCAN+rVV10": 1.09, "HSE06-D3(BJ)": 1.61, "rev-vdW-DF2": 1.22, "RPBE": 2.06, "ωB97M-V": 1.36}, {"member": "CHF₃", "note": "At its highest saddle the molecule is also losing an H, so that isn't the saddle of the named bond's plain splitting.", "r²SCAN+rVV10": 0.0, "HSE06-D3(BJ)": 0.3, "rev-vdW-DF2": 0.2, "RPBE": 0.93, "ωB97M-V": 0.11}, {"member": "CH₂F₂", "note": "Its own record lists a doubt. Its saddle is very loose, or another motion's. By intermediate 2, before the gas splits, the slab's own bonds have changed (Hf87–O92 formed, and Hf85–O92 parted). That is one of the two moves that lead to a lower form of the slab, though in r²SCAN+rVV10 it costs 0.1 to 0.2 eV by itself. The highest saddle comes before the splitting's own, which lies at -0.44 eV in r²SCAN+rVV10. At saddle 2 O92–C97 is 2.02 Å and the angle O92–C97–F100 is 168°, so O92 attacks from behind the bond. ", "r²SCAN+rVV10": -0.31, "HSE06-D3(BJ)": -0.1, "rev-vdW-DF2": -0.07, "RPBE": 1.0, "ωB97M-V": -0.22}, {"member": "CH₃Cl", "note": "By intermediate 1, before the gas splits, the slab's own bonds have changed (Hf87–O92 formed, and Hf85–O92 parted). That is one of the two moves that lead to a lower form of the slab, though in r²SCAN+rVV10 it costs 0.1 to 0.2 eV by itself. At saddle 2 O92–C97 is 2.09 Å and the angle O92–C97–Cl101 is 174°, so O92 attacks from behind the bond. ", "r²SCAN+rVV10": -0.44, "HSE06-D3(BJ)": -0.32, "rev-vdW-DF2": -0.15, "RPBE": 0.83, "ωB97M-V": -0.16}, {"member": "CH₃F", "note": "Its own record lists a doubt. Its saddle is very loose, or another motion's. By intermediate 1, before the gas splits, the slab's own bonds have changed (Hf87–O92 formed, and Hf85–O92 parted). That is one of the two moves that lead to a lower form of the slab, though in r²SCAN+rVV10 it costs 0.1 to 0.2 eV by itself. The highest saddle comes before the splitting's own, which lies at -0.61 eV in r²SCAN+rVV10. At saddle 2 O92–C97 is 2.14 Å and the angle O92–C97–F101 is 171°, so O92 attacks from behind the bond. ", "r²SCAN+rVV10": -0.46, "HSE06-D3(BJ)": -0.34, "rev-vdW-DF2": -0.27, "RPBE": 0.56, "ωB97M-V": -0.38}, {"member": "COF₂", "note": "A path with no barrier was found. Its path starts after some of the surface's atoms have changed their bonds, whose barrier wasn't calculated."}, {"member": "ClF₃", "note": "A path with no barrier was found."}, {"member": "Cl₂", "note": "Its own record lists a doubt.", "r²SCAN+rVV10": -0.62, "HSE06-D3(BJ)": -0.39, "rev-vdW-DF2": -0.45, "RPBE": 0.35, "ωB97M-V": -0.04}, {"member": "F₂", "note": "A path with no barrier was found."}, {"member": "NF₃", "note": "Its path leads to F (on 2 Hf) + NF₂ (on 1 Hf), in a form 2.32 eV above the lowest product found in r²SCAN+rVV10. The barrier to that one wasn't calculated.", "r²SCAN+rVV10": -0.41, "HSE06-D3(BJ)": 0.21, "rev-vdW-DF2": -0.29, "RPBE": 0.4}, {"member": "PF₃", "r²SCAN+rVV10": -0.83, "HSE06-D3(BJ)": -0.71, "rev-vdW-DF2": -0.59, "RPBE": 0.3, "ωB97M-V": -0.77}, {"member": "SF₄", "note": "A path with no barrier was found."}, {"member": "SF₆", "note": "Its own record lists a doubt.", "r²SCAN+rVV10": 0.64, "HSE06-D3(BJ)": 1.17, "rev-vdW-DF2": 0.61, "RPBE": 1.27}, {"member": "SOCl₂", "note": "A path with no barrier was found."}], "agreement": {"margin": 0.03, "all methods but RPBE": {"on_each_member's_sign": {"agree": 9, "disagree": 2, "too_close_to_tell": 1}, "on_each_pair's_order": {"agree": 56, "disagree": 8, "too_close_to_tell": 2}}, "all methods": {"on_each_member's_sign": {"agree": 3, "disagree": 8, "too_close_to_tell": 1}, "on_each_pair's_order": {"agree": 53, "disagree": 12, "too_close_to_tell": 1}}, "HSE06-D3(BJ) against r²SCAN+rVV10": {"on_each_member's_sign": {"agree": 9, "disagree": 2, "too_close_to_tell": 1}, "on_each_pair's_order": {"agree": 61, "disagree": 2, "too_close_to_tell": 3}, "mean_difference": 0.26, "mean_absolute_difference_as_percent_of_the_mean_size": 50.2, "mean_absolute_difference_in_changes_between_members_as_percent_of_their_mean_size": 31.8}, "rev-vdW-DF2 against r²SCAN+rVV10": {"on_each_member's_sign": {"agree": 10, "disagree": 0, "too_close_to_tell": 2}, "on_each_pair's_order": {"agree": 62, "disagree": 0, "too_close_to_tell": 4}, "mean_difference": 0.208, "mean_absolute_difference_as_percent_of_the_mean_size": 38.3, "mean_absolute_difference_in_changes_between_members_as_percent_of_their_mean_size": 17.8}, "ωB97M-V against r²SCAN+rVV10": {"on_each_member's_sign": {"agree": 8, "disagree": 0, "too_close_to_tell": 1}, "on_each_pair's_order": {"agree": 31, "disagree": 4, "too_close_to_tell": 1}, "mean_difference": 0.204, "mean_absolute_difference_as_percent_of_the_mean_size": 33.6, "mean_absolute_difference_in_changes_between_members_as_percent_of_their_mean_size": 23.9}, "RPBE against r²SCAN+rVV10": {"on_each_member's_sign": {"agree": 3, "disagree": 8, "too_close_to_tell": 1}, "on_each_pair's_order": {"agree": 59, "disagree": 4, "too_close_to_tell": 3}, "mean_difference": 1.09, "mean_absolute_difference_as_percent_of_the_mean_size": 196.3, "mean_absolute_difference_in_changes_between_members_as_percent_of_their_mean_size": 41.6}}}, {"quantity": "the adsorption energy, in eV", "methods_and_checks": ["Plane-wave PAW DFT on slabs in the DFT code, with no zero-point terms. A learned potential proposed the structures, r²SCAN+rVV10 converged them, and any other method is a single point on those. This sort of step hasn't been checked against measurements. Where 17 saddles from the same search were set against experiments, mostly for small molecules on silicon and metals, r²SCAN+rVV10's energy from the gas was off by 0.38 eV on average (70% of their mean size), and too low in 16. RPBE has no dispersion term, so can put a state that dispersion binds, as it does a large adsorbed molecule, far too high. The methods' agreement is therefore also counted without it."], "members": [{"member": "Br₂", "note": "Its own record lists a doubt. Its path starts after some of the surface's atoms have changed their bonds, whose barrier wasn't calculated. The gas can also bind as an adduct, at -1.65 eV in r²SCAN+rVV10.", "r²SCAN+rVV10": -0.93}, {"member": "CCl₄", "r²SCAN+rVV10": -0.68, "HSE06-D3(BJ)": -0.68, "rev-vdW-DF2": -0.5, "RPBE": 0.38}, {"member": "CF₃I", "r²SCAN+rVV10": -0.79, "HSE06-D3(BJ)": -0.8, "rev-vdW-DF2": -0.58, "RPBE": 0.18, "ωB97M-V": -0.75}, {"member": "CF₄", "r²SCAN+rVV10": -0.39, "HSE06-D3(BJ)": -0.24, "rev-vdW-DF2": -0.21, "RPBE": 0.29, "ωB97M-V": -0.36}, {"member": "CHF₃", "note": "At its highest saddle the molecule is also losing an H, so that isn't the saddle of the named bond's plain splitting.", "r²SCAN+rVV10": -0.69, "HSE06-D3(BJ)": -0.51, "rev-vdW-DF2": -0.46, "RPBE": 0.14, "ωB97M-V": -0.67}, {"member": "CH₂F₂", "note": "Its own record lists a doubt. In intermediate 2 the slab's own bonds have already changed (Hf87–O92 formed, and Hf85–O92 parted), so this value includes that change. The lowest state found without it lies at -0.83 eV in r²SCAN+rVV10, against -1.12 eV.", "r²SCAN+rVV10": -1.12, "HSE06-D3(BJ)": -0.99, "rev-vdW-DF2": -0.8, "RPBE": -0.15, "ωB97M-V": -1.05}, {"member": "CH₃Cl", "note": "In intermediate 1 the slab's own bonds have already changed (Hf87–O92 formed, and Hf85–O92 parted), so this value includes that change. The lowest state found without it lies at -0.92 eV in r²SCAN+rVV10, against -1.12 eV.", "r²SCAN+rVV10": -1.12, "HSE06-D3(BJ)": -1.16, "rev-vdW-DF2": -0.88, "RPBE": -0.23, "ωB97M-V": -1.02}, {"member": "CH₃F", "note": "Its own record lists a doubt. In intermediate 1 the slab's own bonds have already changed (Hf87–O92 formed, and Hf85–O92 parted), so this value includes that change. The lowest state found without it lies at -0.93 eV in r²SCAN+rVV10, against -1.17 eV.", "r²SCAN+rVV10": -1.17, "HSE06-D3(BJ)": -1.12, "rev-vdW-DF2": -0.9, "RPBE": -0.34, "ωB97M-V": -1.11}, {"member": "COF₂", "note": "Its own record lists a doubt. Its path starts after some of the surface's atoms have changed their bonds, whose barrier wasn't calculated.", "r²SCAN+rVV10": -0.93, "HSE06-D3(BJ)": -0.77, "rev-vdW-DF2": -0.68, "RPBE": -0.01, "ωB97M-V": -0.92}, {"member": "Cl₂", "note": "Its own record lists a doubt.", "r²SCAN+rVV10": -0.81, "HSE06-D3(BJ)": -0.7, "rev-vdW-DF2": -0.7, "RPBE": -0.11, "ωB97M-V": -0.5}, {"member": "NF₃", "r²SCAN+rVV10": -0.51, "HSE06-D3(BJ)": -0.22, "rev-vdW-DF2": -0.33, "RPBE": 0.24}, {"member": "PF₃", "r²SCAN+rVV10": -0.87, "HSE06-D3(BJ)": -0.76, "rev-vdW-DF2": -0.65, "RPBE": 0.15, "ωB97M-V": -0.84}, {"member": "SF₆", "note": "Its own record lists a doubt.", "r²SCAN+rVV10": -0.45, "HSE06-D3(BJ)": -0.34, "rev-vdW-DF2": -0.24, "RPBE": 0.4}, {"member": "SOCl₂", "r²SCAN+rVV10": -1.48, "HSE06-D3(BJ)": -1.5, "rev-vdW-DF2": -1.21, "RPBE": -0.05, "ωB97M-V": -1.46}], "agreement": {"margin": 0.03, "all methods but RPBE": {"on_each_member's_sign": {"agree": 13, "disagree": 0}, "on_each_pair's_order": {"agree": 64, "disagree": 6, "too_close_to_tell": 8}}, "all methods": {"on_each_member's_sign": {"agree": 5, "disagree": 7, "too_close_to_tell": 1}, "on_each_pair's_order": {"agree": 55, "disagree": 16, "too_close_to_tell": 7}}, "HSE06-D3(BJ) against r²SCAN+rVV10": {"on_each_member's_sign": {"agree": 13, "disagree": 0}, "on_each_pair's_order": {"agree": 68, "disagree": 3, "too_close_to_tell": 7}, "mean_difference": 0.0938, "mean_absolute_difference_as_percent_of_the_mean_size": 12.4, "mean_absolute_difference_in_changes_between_members_as_percent_of_their_mean_size": 29.5}, "rev-vdW-DF2 against r²SCAN+rVV10": {"on_each_member's_sign": {"agree": 13, "disagree": 0}, "on_each_pair's_order": {"agree": 70, "disagree": 1, "too_close_to_tell": 7}, "mean_difference": 0.221, "mean_absolute_difference_as_percent_of_the_mean_size": 26.1, "mean_absolute_difference_in_changes_between_members_as_percent_of_their_mean_size": 16.3}, "ωB97M-V against r²SCAN+rVV10": {"on_each_member's_sign": {"agree": 10, "disagree": 0}, "on_each_pair's_order": {"agree": 42, "disagree": 1, "too_close_to_tell": 2}, "mean_difference": 0.069, "mean_absolute_difference_as_percent_of_the_mean_size": 7.4, "mean_absolute_difference_in_changes_between_members_as_percent_of_their_mean_size": 22.8}, "RPBE against r²SCAN+rVV10": {"on_each_member's_sign": {"agree": 5, "disagree": 7, "too_close_to_tell": 1}, "on_each_pair's_order": {"agree": 62, "disagree": 10, "too_close_to_tell": 6}, "mean_difference": 0.915, "mean_absolute_difference_as_percent_of_the_mean_size": 108.1, "mean_absolute_difference_in_changes_between_members_as_percent_of_their_mean_size": 56.4}}}, {"quantity": "the reaction energy, in eV", "methods_and_checks": ["Plane-wave PAW DFT on slabs in the DFT code, with no zero-point terms. A learned potential proposed the structures, r²SCAN+rVV10 converged them, and any other method is a single point on those. This sort of step hasn't been checked against measurements. Where 17 saddles from the same search were set against experiments, mostly for small molecules on silicon and metals, r²SCAN+rVV10's energy from the gas was off by 0.38 eV on average (70% of their mean size), and too low in 16. RPBE has no dispersion term, so can put a state that dispersion binds, as it does a large adsorbed molecule, far too high. The methods' agreement is therefore also counted without it. A member's note names its product. In a plain one just one of the gas's bonds has parted, no halogen has taken the site of one of the surface's anions, and no two of those have bonded. A product that has reacted further can lie far lower, and so doesn't compare with plain ones."], "members": [{"member": "Br₂", "note": "Its own record lists a doubt. Its path starts after some of the surface's atoms have changed their bonds, whose barrier wasn't calculated. Its path ends as Br (on 1 Hf and 1 O) + Br (on 2 Hf), with the surface's Hf88–O91 formed, and Hf86–O91 parted. It's to the lowest product found, which is at another bond or site than the path. The path's own is -1.61 eV in r²SCAN+rVV10. The lowest product also has Hf86–O89 formed, and Hf88–O89 parted, which its energy includes. The lowest product found is Br (on 1 Hf and 1 O) + Br (on 1 Hf).", "r²SCAN+rVV10": -2.01, "HSE06-D3(BJ)": -2.12, "rev-vdW-DF2": -1.54, "RPBE": -0.59, "ωB97M-V": -1.97}, {"member": "CCl₄", "note": "Its path ends as CCl₃ (near the surface, with no covalent bond to it) + Cl (on 2 Hf), where the CCl₃ is held as a cation, with a Bader charge of +0.7. It's to the lowest product found, which is at another bond or site than the path. The path's own is -0.18 eV in r²SCAN+rVV10. The lowest product also has Hf88–O91 formed, and Hf86–O91 parted, which its energy includes. The lowest product found with no other bond of the gas parted is CCl₃ (on 2 Hf and 1 O) + Cl (on 1 Hf).", "r²SCAN+rVV10": -4.11, "HSE06-D3(BJ)": -4.21, "rev-vdW-DF2": -3.47, "RPBE": -2.04}, {"member": "CF₃I", "note": "Its path ends as CF₃ (on 1 Hf and 1 O) + I (on 2 Hf), with the surface's Hf87–O92 formed, and Hf85–O92 parted. It's to the lowest product found, which is at another bond or site than the path. The path's own is -2.94 eV in r²SCAN+rVV10. The lowest product also has O68–Hf85 and Hf87–O92 formed, and O69–Hf85 and Hf85–O93 parted, which its energy includes. The lowest product found with no other bond of the gas parted and the slab much as it was is another form of CF₃ (on 1 Hf and 1 O) + I (on 2 Hf). DFT also met a lower product, in which the slab has rebuilt, with its atoms moving by up to 2.4 Å, for a reaction energy of -3.72 eV in r²SCAN+rVV10.", "r²SCAN+rVV10": -3.47, "HSE06-D3(BJ)": -3.55, "rev-vdW-DF2": -2.85, "RPBE": -1.62, "ωB97M-V": -3.6}, {"member": "CF₄", "note": "Its path ends as CF₃ (on 1 Hf and 1 O) + F (on 2 Hf). It's to the lowest product found, which is at another bond or site than the path. The path's own is -3.05 eV in r²SCAN+rVV10. The lowest product also has Hf87–O92 formed, and Hf85–O92 parted, which its energy includes. The lowest product found with no other bond of the gas parted is another form of CF₃ (on 1 Hf and 1 O) + F (on 2 Hf).", "r²SCAN+rVV10": -3.42, "HSE06-D3(BJ)": -3.19, "rev-vdW-DF2": -2.9, "RPBE": -1.89, "ωB97M-V": -3.38}, {"member": "CHF₃", "note": "At its highest saddle the molecule is also losing an H, so that isn't the saddle of the named bond's plain splitting. Its path ends as CHF₂ (on 1 Hf and 1 O) + F (on 2 Hf). It's to the lowest product found, which is at another bond or site than the path. The path's own is -3.31 eV in r²SCAN+rVV10. The lowest product also has Hf87–O92 formed, and Hf85–O92 parted, which its energy includes. The lowest product found with no other bond of the gas parted is another form of CHF₂ (on 1 Hf and 1 O) + F (on 2 Hf).", "r²SCAN+rVV10": -3.57, "HSE06-D3(BJ)": -3.34, "rev-vdW-DF2": -3.04, "RPBE": -2.04, "ωB97M-V": -3.54}, {"member": "CH₂F₂", "note": "Its own record lists a doubt. Its path ends as CH₂F (on 1 Hf and 1 O) + F (on 2 Hf), with the surface's Hf87–O92 formed, and Hf85–O92 parted.", "r²SCAN+rVV10": -3.64, "HSE06-D3(BJ)": -3.45, "rev-vdW-DF2": -3.12, "RPBE": -2.13, "ωB97M-V": -3.62}, {"member": "CH₃Cl", "note": "Its path ends as CH₃ (on 1 O) + Cl (on 1 Hf), with the surface's Hf87–O92 formed, and Hf85–O92 parted. It's to the lowest product found, which is at another bond or site than the path. The path's own is -2.78 eV in r²SCAN+rVV10. The lowest product also has Hf87–O92 formed, and Hf85–O92 parted, which its energy includes. The lowest product found with no other bond of the gas parted is another form of CH₃ (on 1 O) + Cl (on 1 Hf).", "r²SCAN+rVV10": -2.88, "HSE06-D3(BJ)": -3.0, "rev-vdW-DF2": -2.47, "RPBE": -1.66, "ωB97M-V": -2.9}, {"member": "CH₃F", "note": "Its own record lists a doubt. Its path ends as CH₃ (on 1 O) + F (on 1 Hf), with the surface's Hf87–O92 formed, and Hf85–O92 parted.", "r²SCAN+rVV10": -3.14, "HSE06-D3(BJ)": -3.14, "rev-vdW-DF2": -2.81, "RPBE": -2.17, "ωB97M-V": -3.14}, {"member": "COF₂", "note": "Its own record lists a doubt. Its path starts after some of the surface's atoms have changed their bonds, whose barrier wasn't calculated. Its path ends as COF (on 1 Hf and 1 O) + F (on 2 Hf), with the surface's Hf86–O89 formed, and Hf88–O89 parted. It's to the lowest product found, which is at another bond or site than the path. The path's own is -3.68 eV in r²SCAN+rVV10. The lowest product also has Hf81–O89 parted, which its energy includes. The lowest product found with no other bond of the gas parted is COF (on 2 Hf and 2 O) + F (on 2 Hf).", "r²SCAN+rVV10": -4.61, "HSE06-D3(BJ)": -4.57, "rev-vdW-DF2": -3.98, "RPBE": -2.78, "ωB97M-V": -4.68}, {"member": "ClF₃", "note": "Its own record lists a doubt. Its path ends as ClF (near the surface, with no covalent bond to it) + F (on 1 Hf and 1 O) + F (on 2 Hf). It's to the lowest product found, which is at another bond or site than the path. The path's own is -2.48 eV in r²SCAN+rVV10. The lowest product also has Hf87–O92 formed, and Hf85–O92 parted, which its energy includes. The lowest product found with no other bond of the gas parted is ClF₂ (on 2 Hf and 1 O) + F (on 2 Hf).", "r²SCAN+rVV10": -4.85, "HSE06-D3(BJ)": -4.65, "rev-vdW-DF2": -4.13, "RPBE": -2.89, "ωB97M-V": -4.8}, {"member": "Cl₂", "note": "Its own record lists a doubt. Its path ends as Cl (on 2 Hf and 1 O) + Cl (on 2 Hf), with the surface's Hf87–O92 formed, and Hf85–O92 parted, where Cl97 has taken O92's site. It's to the lowest product found, which is at another bond or site than the path. The path's own is -2.21 eV in r²SCAN+rVV10. The lowest product also has Hf87–O92 formed, and Hf85–O92 parted, which its energy includes. The lowest product found with no halogen in an anion's site and no new bond between anions is Cl (on 1 Hf and 1 O) + Cl (on 1 Hf).", "r²SCAN+rVV10": -2.39, "HSE06-D3(BJ)": -2.42, "rev-vdW-DF2": -1.92, "RPBE": -1.06, "ωB97M-V": -2.32}, {"member": "F₂", "note": "Its own record lists a doubt. Its path ends as F (on 1 Hf and 1 O) + F (on 2 Hf). It's to the lowest product found, which is at another bond or site than the path. The path's own is -4.07 eV in r²SCAN+rVV10. The lowest product found with no halogen in an anion's site and no new bond between anions is 2 F (each on 2 Hf), which leaves two unpaired electrons on the surface's anions. DFT also met a lower product, in which the surface's O89 and O91 have bonded, for a reaction energy of -6.70 eV in r²SCAN+rVV10.", "r²SCAN+rVV10": -5.58, "HSE06-D3(BJ)": -5.17, "rev-vdW-DF2": -4.62, "RPBE": -3.76}, {"member": "NF₃", "note": "Its path ends as F (on 2 Hf) + NF₂ (on 1 Hf). It's to the lowest product found, which is at another bond or site than the path. The path's own is -1.45 eV in r²SCAN+rVV10. The lowest product also has Hf87–O92 formed, and Hf85–O92 parted, which its energy includes. The lowest product found with no other bond of the gas parted is F (on 2 Hf) + NF₂ (on 1 Hf and 1 O).", "r²SCAN+rVV10": -3.77, "HSE06-D3(BJ)": -3.65, "rev-vdW-DF2": -3.28, "RPBE": -2.33}, {"member": "PF₃", "note": "Its path ends as F (on 2 Hf) + PF₂ (on 1 Hf and 1 O), with the surface's Hf82–O90 parted. It's to the lowest product found, which is at another bond or site than the path. The path's own is -3.26 eV in r²SCAN+rVV10. The lowest product also has Hf87–O92 formed, and Hf85–O92 parted, which its energy includes. r²SCAN+rVV10 chose that product, and in RPBE the record's other one is lower. The lowest product found with no other bond of the gas parted is another form of F (on 2 Hf) + PF₂ (on 1 Hf and 1 O).", "r²SCAN+rVV10": -3.42, "HSE06-D3(BJ)": -3.36, "rev-vdW-DF2": -2.89, "RPBE": -1.83, "ωB97M-V": -3.43}, {"member": "SF₄", "note": "Its own record lists a doubt. Its path ends as F (on 1 Hf) + F (on 2 Hf) + SF₂ (on 1 O), with the surface's Hf87–O90 parted. That has reacted further, for -4.96 eV in r²SCAN+rVV10, and the value is to the lowest product found that hasn't. The lowest product also has O67–Hf86 formed, which its energy includes. The lowest product found with no other bond of the gas parted is F (on 2 Hf) + SF₃ (on 2 Hf and 1 O). At another site the product's fragments didn't hold, but parted further as DFT relaxed them, for a reaction energy of -5.32 eV in r²SCAN+rVV10.", "r²SCAN+rVV10": -4.01, "HSE06-D3(BJ)": -3.78, "rev-vdW-DF2": -3.39, "RPBE": -2.15, "ωB97M-V": -3.96}, {"member": "SF₆", "note": "Its own record lists a doubt. Its path ends as 2 F (each on 2 Hf) + SF₄ (on 1 O), with the surface's O68–Hf85 formed, and Hf85–O93 parted. That has reacted further, for -3.66 eV in r²SCAN+rVV10, and the value is to the lowest product found that hasn't. The lowest product also has Hf87–O92 formed, and Hf85–O92 parted, which its energy includes. The lowest product found with no other bond of the gas parted is F (on 2 Hf) + SF₅ (on 2 Hf and 1 O).", "r²SCAN+rVV10": -3.43, "HSE06-D3(BJ)": -3.24, "rev-vdW-DF2": -2.87, "RPBE": -1.58}, {"member": "SOCl₂", "note": "Its path ends as Cl (on 2 Hf) + SOCl (on 2 Hf and 1 O), with the surface's Hf85–O92 parted. It's to the lowest product found, which is at another bond or site than the path. The path's own is -3.38 eV in r²SCAN+rVV10. The lowest product also has O68–Hf85 and Hf87–O92 formed, and O69–Hf85 and Hf85–O93 parted, which its energy includes. The lowest product found with no other bond of the gas parted and the slab much as it was is another form of Cl (on 2 Hf) + SOCl (on 2 Hf and 1 O). DFT also met a lower product, in which the slab has rebuilt, with its atoms moving by up to 1.9 Å, for a reaction energy of -4.25 eV in r²SCAN+rVV10.", "r²SCAN+rVV10": -3.9, "HSE06-D3(BJ)": -4.01, "rev-vdW-DF2": -3.22, "RPBE": -1.73, "ωB97M-V": -4.17}], "agreement": {"margin": 0.03, "all methods but RPBE": {"on_each_member's_sign": {"agree": 17, "disagree": 0}, "on_each_pair's_order": {"agree": 125, "disagree": 6, "too_close_to_tell": 5}}, "all methods": {"on_each_member's_sign": {"agree": 17, "disagree": 0}, "on_each_pair's_order": {"agree": 104, "disagree": 26, "too_close_to_tell": 6}}, "HSE06-D3(BJ) against r²SCAN+rVV10": {"on_each_member's_sign": {"agree": 17, "disagree": 0}, "on_each_pair's_order": {"agree": 129, "disagree": 3, "too_close_to_tell": 4}, "mean_difference": 0.0794, "mean_absolute_difference_as_percent_of_the_mean_size": 3.9, "mean_absolute_difference_in_changes_between_members_as_percent_of_their_mean_size": 19.1}, "rev-vdW-DF2 against r²SCAN+rVV10": {"on_each_member's_sign": {"agree": 17, "disagree": 0}, "on_each_pair's_order": {"agree": 129, "disagree": 3, "too_close_to_tell": 4}, "mean_difference": 0.571, "mean_absolute_difference_as_percent_of_the_mean_size": 15.6, "mean_absolute_difference_in_changes_between_members_as_percent_of_their_mean_size": 15.9}, "ωB97M-V against r²SCAN+rVV10": {"on_each_member's_sign": {"agree": 13, "disagree": 0}, "on_each_pair's_order": {"agree": 74, "disagree": 2, "too_close_to_tell": 2}, "mean_difference": -0.0154, "mean_absolute_difference_as_percent_of_the_mean_size": 1.8, "mean_absolute_difference_in_changes_between_members_as_percent_of_their_mean_size": 10.5}, "RPBE against r²SCAN+rVV10": {"on_each_member's_sign": {"agree": 17, "disagree": 0}, "on_each_pair's_order": {"agree": 109, "disagree": 21, "too_close_to_tell": 6}, "mean_difference": 1.64, "mean_absolute_difference_as_percent_of_the_mean_size": 44.9, "mean_absolute_difference_in_changes_between_members_as_percent_of_their_mean_size": 38.2}}}]}